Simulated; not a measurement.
{"property": "core-level binding energies and their shifts (XPS)", "surface": "bare Cu(111)", "species": "Cr(CO)6 (hexacarbonylchromium), after a reaction on the surface. It is split into C5CrO5 (bonded to the surface's Cu) and CO (bonded to the surface's Cu). Within the adsorbate 1 Cr–C bond opened.", "structure_from": "r²SCAN+rVV10 in our DFT code relaxed it, after a search with a learned potential. That search was for the whole adsorbate and met this product on the way, so other products may lie lower, and the barrier to it wasn't calculated. In that functional it lies at -1.46 eV from the clean slab and the free adsorbate.", "series": ["Core levels of the products of the adsorption of the metal carbonyls on bare Cu(111), changing the metal", "Core levels of the products of the adsorption of compounds of Cr on bare Cu(111), changing the ligands", "Core levels of the products of the adsorption of Cr(CO)6 on the close-packed faces of bare metals, changing the metal", "Core levels of the products of the adsorption of Cr(CO)6 on the metals, nitrides and oxides that meet in selective deposition, changing the surface"], "slab": "The slab was cut from the bulk crystal, with 4 atomic layers. The lowest 2 are held at the bulk's places. Here its cell has 64 Cu, Cr, 6 C and 6 O in all, on 0.88 nm², which makes 1.14 of the added species per nm².", "definition": "A binding energy is the energy that takes one electron out of that atom's core shell, with the other electrons relaxed and the nuclei held, as in the main line of an X-ray photoelectron spectrum (XPS). It counts from the Fermi level. For a shift from a gas, the clean face's work function is added. A shift is this line less the other, so that a positive one is a higher binding energy. Its initial-state part is the change in the depth of the shell's Kohn–Sham level without a hole, and its final-state part is the rest, which is negative where the hole is better screened. Satellites, multiplets and vibrations are left out.", "method": "Plane-wave PAW DFT in VASP 6.6.1, in r²SCAN, RPBE and PBEsol, all on that one structure, with a cutoff of 450 eV, real-space projectors, Gaussian smearing of 0.15 eV, a shifted 4×4 mesh, and the Coulomb kernel cut off across the vacuum. The PAW files are Cu, Cr_sv, C and O. Each energy is the difference of two self-consistent total energies, with and without the hole (ΔSCF). The hole is spherical and has no spin, and the rest of the core is frozen. The runs have no spin. The electron goes to the Fermi level. Our own classical correction, for a charge and its mirror image with the calculated dipole, takes out the repulsion of the hole's periodic images. Charges are Bader's, from critic2, and count the hole's own. They're only a rough guide to a shift, since a hole makes its atom's basin swell, and the border between two atoms of one element moves easily. So a species' gain of Bader electrons overstates what the hole draws from the slab, most of all where its atom is bonded to the surface. A bond here is a distance within about 0.4 Å of the sum of two covalent radii.", "scale": "The calculation gives only differences, so each functional is made to match one measured line of each element, which no shift depends on: Cr 2p3/2 at 574.26 eV from the Fermi level in chromium (as given by NIST Technical Note 1289); C 1s at 290.84 eV in CH4 gas (as given by Wang and Chong, 2025); O 1s at 539.9 eV in H2O gas (as given by Ozaki et al., 2016); Cu 2p3/2 at 932.7 eV from the Fermi level in copper (as given by the X-Ray Data Booklet).", "known_errors": "Our lab check was on faces of metals, clean and with atoms or small molecules. r²SCAN missed 19 measured shifts of the substrate's own top atoms by 0.07 eV on average, or 20% of their mean size (RPBE by 0.06 eV and PBEsol by 0.06 eV), and by 0.1 at most, and had the right sign in 15 of the 15 of 0.2 eV or more. It missed 34 binding energies by 0.20 eV on average, or 0.05% (RPBE by 0.26 eV and PBEsol by 0.27 eV), and by 0.7 at most. In a change of those from one species or surface to another it missed by 0.29 eV, or 23% of the changes' mean size. That met our own marks. It had no case like this one, with such a species on this sort of substrate, so these values' errors may be larger. A transition metal's own line in a compound is less sure: r²SCAN missed 6 measured shifts of Ti, Cr, Fe and Co between gases by 0.45 eV on average, or 18% (HSE06 by 0.30 eV). The scale of Cr is set in a metallic crystal, and carries over to other materials less well. On such scales r²SCAN's binding energies of gases were off from measurements by -0.1 to +0.1 eV for Sn, -1.2 to -0.3 eV for Ti, -1.1 to -0.3 eV for Cr, +0.3 to +0.4 eV for Fe and +0.2 to +0.9 eV for Co (at most 0.3%), and no other element was tested. A distance between such a line and another element's has that error too, and shifts between like compounds should be surer. On the molecules by which we chose the PAW files, r²SCAN's shifts differed on average from those of all-electron PySCF, whose whole core relaxes, by 0.07 eV for Cr (1%; 2 molecules; 0.01 eV in the final-state part alone), 0.05 eV for C (1%; 10 molecules; 0.03 eV in the final-state part alone), 0.03 eV for O (2%; 8 molecules; 0.05 eV in the final-state part alone) and 0.09 eV for Cu (16%; 3 molecules; 0.10 eV in the final-state part alone). In tests on Al, Cu or Ru, a line moved by 0.02 eV on average and 0.07 at most with the holes twice as far apart, at the same coverage (6 holes, in PBEsol); by 0.01 eV on average and 0.02 at most with a finer k-mesh (6 holes, in PBEsol); by 0.04 eV on average and 0.14 at most with a cutoff of 600 eV and exact projectors (6 holes, in r²SCAN). At the top of a tall species the holes' distance moved one by 0.11 eV. No thicker slab of a metal was tested. No shift of a surface species from a free molecule was checked against measurements, and such a one also has the error of the face's vacuum level. The lines are for this coverage, and include the field of the species in the other cells. In three PBEsol tests outside metals, a quarter of the coverage moved a line by 0.14 to 0.37 eV, or 14 to 27% of the species' change to the vacuum level. A line also depends on its structure: bonds 0.02 Å shorter moved one molecule's Hf 4f by 0.22 eV.", "substrate": {"about": "Its own lines are of a hole in a supercell of 64 atoms of the bulk crystal, at the slab's calculated lattice. The scales' crystals have lattices of their own, so even a pure metal's line can differ a little from the one that sets its scale.", "binding_energy_eV": {"Cu 2p3/2": {"r²SCAN": 932.8, "RPBE": 932.81, "PBEsol": 932.81}}, "clean_face's_work_function_eV": {"r²SCAN": 4.85, "RPBE": 4.61, "PBEsol": 4.92}, "work_function_with_the_species_in_r²SCAN_eV": 5.32}, "lines": [{"line": "Cr 2p3/2", "atom": "Cr1", "which_is": "Cr in C5CrO5, bonded to 5 C, and to 2 Cu of the surface", "atoms_like_it_with_itself": 1, "bond_lengths_ang": {"C": [1.84, 1.89, 1.89, 1.91, 1.92], "surface Cu": [2.57, 2.57]}, "height_over_the_clean_face's_outermost_heavy_atom_ang": 2.2, "binding_energy_eV": {"r²SCAN": 574.33, "RPBE": 574.38, "PBEsol": 574.31}, "shifts": [{"from": "free Cr(CO)6's Cr bonded to 6 C", "eV": {"r²SCAN": -2.48, "RPBE": -2.6, "PBEsol": -2.46}, "initial-state_part_in_r²SCAN_eV": -0.01, "final-state_part_in_r²SCAN_eV": -2.47}], "in_r²SCAN": {"bader_charge_without_and_with_the_hole_e": [1.12, 0.86], "species'_gain_of_bader_electrons_with_the_hole": 0.86, "correction_for_the_hole's_images_already_included_eV": -0.02}}, {"line": "C 1s", "atom": "C2", "which_is": "C in CO, bonded to O, and to Cu of the surface", "atoms_like_it_with_itself": 1, "bond_lengths_ang": {"O": [1.14], "surface Cu": [1.84]}, "height_over_the_clean_face's_outermost_heavy_atom_ang": 1.9, "binding_energy_eV": {"r²SCAN": 286.17, "RPBE": 285.97, "PBEsol": 286.21}, "shifts": [{"from": "free Cr(CO)6's C bonded to O and Cr", "eV": {"r²SCAN": -2.54, "RPBE": -2.64, "PBEsol": -2.43}, "initial-state_part_in_r²SCAN_eV": 0.35, "final-state_part_in_r²SCAN_eV": -2.89}], "in_r²SCAN": {"bader_charge_without_and_with_the_hole_e": [0.98, 0.31], "species'_gain_of_bader_electrons_with_the_hole": 1.12, "correction_for_the_hole's_images_already_included_eV": 0.0}}, {"line": "O 1s", "atom": "O3", "which_is": "O in C5CrO5, bonded to C", "atoms_like_it_with_itself": 5, "bond_lengths_ang": {"C": [1.15]}, "height_over_the_clean_face's_outermost_heavy_atom_ang": 2.9, "binding_energy_eV": {"r²SCAN": 532.19, "RPBE": 532.14, "PBEsol": 532.19}, "shifts": [{"from": "free Cr(CO)6's O bonded to C", "eV": {"r²SCAN": -2.87, "RPBE": -2.93, "PBEsol": -2.78}, "initial-state_part_in_r²SCAN_eV": -0.38, "final-state_part_in_r²SCAN_eV": -2.49}], "in_r²SCAN": {"bader_charge_without_and_with_the_hole_e": [-1.16, -0.74], "species'_gain_of_bader_electrons_with_the_hole": 0.78, "range_of_the_like_atoms'_initial-state_shifts_from_this_one_eV": [-0.06, 0.01], "correction_for_the_hole's_images_already_included_eV": -0.02}}, {"line": "C 1s", "atom": "C4", "which_is": "C in C5CrO5, bonded to O and Cr, and to Cu of the surface", "atoms_like_it_with_itself": 4, "bond_lengths_ang": {"O": [1.16], "Cr": [1.92], "surface Cu": [2.3]}, "height_over_the_clean_face's_outermost_heavy_atom_ang": 2.4, "binding_energy_eV": {"r²SCAN": 285.99, "RPBE": 285.86, "PBEsol": 286.06}, "shifts": [{"from": "free Cr(CO)6's C bonded to O and Cr", "eV": {"r²SCAN": -2.72, "RPBE": -2.75, "PBEsol": -2.58}, "initial-state_part_in_r²SCAN_eV": -0.08, "final-state_part_in_r²SCAN_eV": -2.64}], "in_r²SCAN": {"bader_charge_without_and_with_the_hole_e": [0.81, 0.19], "species'_gain_of_bader_electrons_with_the_hole": 0.88, "correction_for_the_hole's_images_already_included_eV": -0.01}}, {"line": "C 1s", "atom": "C5", "which_is": "C in C5CrO5, bonded to O and Cr", "atoms_like_it_with_itself": 1, "bond_lengths_ang": {"O": [1.14], "Cr": [1.84]}, "height_over_the_clean_face's_outermost_heavy_atom_ang": 4.0, "doubt": "The hole draws much of an electron from the slab, although it lies over 4 Å above the surface. That state may be weak in a spectrum, whose main line would then lie higher.", "binding_energy_eV": {"r²SCAN": 286.09, "RPBE": 285.92, "PBEsol": 286.1}, "shifts": [{"from": "free Cr(CO)6's C bonded to O and Cr", "eV": {"r²SCAN": -2.62, "RPBE": -2.69, "PBEsol": -2.54}, "initial-state_part_in_r²SCAN_eV": -0.26, "final-state_part_in_r²SCAN_eV": -2.36}], "in_r²SCAN": {"bader_charge_without_and_with_the_hole_e": [0.95, 0.28], "species'_gain_of_bader_electrons_with_the_hole": 0.82, "correction_for_the_hole's_images_already_included_eV": -0.03}}, {"line": "O 1s", "atom": "O6", "which_is": "O in CO, bonded to C", "atoms_like_it_with_itself": 1, "bond_lengths_ang": {"C": [1.14]}, "height_over_the_clean_face's_outermost_heavy_atom_ang": 3.1, "binding_energy_eV": {"r²SCAN": 532.68, "RPBE": 532.61, "PBEsol": 532.69}, "shifts": [{"from": "free Cr(CO)6's O bonded to C", "eV": {"r²SCAN": -2.38, "RPBE": -2.46, "PBEsol": -2.28}, "initial-state_part_in_r²SCAN_eV": 0.31, "final-state_part_in_r²SCAN_eV": -2.69}], "in_r²SCAN": {"bader_charge_without_and_with_the_hole_e": [-1.09, -0.71], "species'_gain_of_bader_electrons_with_the_hole": 1.03, "correction_for_the_hole's_images_already_included_eV": -0.01}}, {"line": "Cu 2p3/2", "atom": "Cu7", "which_is": "surface Cu bonded to 9 Cu, and to C and Cr of the species", "atoms_like_it_with_itself": 2, "bond_lengths_ang": {"Cu": "2.47 to 2.66", "species C": [2.4], "species Cr": [2.57]}, "height_over_the_clean_face's_outermost_heavy_atom_ang": 0.0, "binding_energy_eV": {"r²SCAN": 932.78, "RPBE": 932.77, "PBEsol": 932.77}, "shifts": [{"from": "the substrate's own line", "eV": {"r²SCAN": -0.03, "RPBE": -0.04, "PBEsol": -0.04}, "initial-state_part_in_r²SCAN_eV": -0.04, "final-state_part_in_r²SCAN_eV": 0.01}], "in_r²SCAN": {"bader_charge_without_and_with_the_hole_e": [-0.03, 0.48], "correction_for_the_hole's_images_already_included_eV": 0.0}}, {"line": "Cu 2p3/2", "atom": "Cu8", "which_is": "surface Cu bonded to 9 Cu, and to C of the species", "atoms_like_it_with_itself": 2, "bond_lengths_ang": {"Cu": "2.50 to 2.59", "species C": [2.4]}, "height_over_the_clean_face's_outermost_heavy_atom_ang": 0.1, "binding_energy_eV": {"r²SCAN": 932.67, "RPBE": 932.66, "PBEsol": 932.66}, "shifts": [{"from": "the substrate's own line", "eV": {"r²SCAN": -0.14, "RPBE": -0.15, "PBEsol": -0.15}, "initial-state_part_in_r²SCAN_eV": -0.21, "final-state_part_in_r²SCAN_eV": 0.07}], "in_r²SCAN": {"bader_charge_without_and_with_the_hole_e": [0.08, 0.57], "range_of_the_like_atoms'_initial-state_shifts_from_this_one_eV": [0.0, 0.1], "correction_for_the_hole's_images_already_included_eV": 0.0}}, {"line": "Cu 2p3/2", "atom": "Cu9", "which_is": "surface Cu bonded to 9 Cu, and to C of the species", "atoms_like_it_with_itself": 1, "bond_lengths_ang": {"Cu": "2.52 to 2.56", "species C": [1.84]}, "height_over_the_clean_face's_outermost_heavy_atom_ang": 0.1, "binding_energy_eV": {"r²SCAN": 933.44, "RPBE": 933.44, "PBEsol": 933.44}, "shifts": [{"from": "the substrate's own line", "eV": {"r²SCAN": 0.64, "RPBE": 0.63, "PBEsol": 0.63}, "initial-state_part_in_r²SCAN_eV": 0.99, "final-state_part_in_r²SCAN_eV": -0.35}], "in_r²SCAN": {"bader_charge_without_and_with_the_hole_e": [0.12, 0.57], "correction_for_the_hole's_images_already_included_eV": 0.0}}], "agreement_of_the_functionals": {"shifts_whose_sign_they_agree_on": 8, "shifts_whose_sign_they_disagree_on": 0, "other_shifts_within_0.1_eV_of_zero_in_one_or_more": 1, "their_mean_span": "0.11 eV, or 6% of the shifts' mean size"}, "clean_face's_top_atoms'_binding_energies_in_r²SCAN_eV": ["Cu bonded to 9 Cu, 0.0 Å deep: 932.48", "Cu bonded to 12 Cu, 2.0 Å deep: 932.77"], "structure": {"about": "In Å, with z along the outward normal. The atoms with lines are numbered, and the rest of the species and the slab's nearest atoms follow.", "cell_ang": [[10.07, 0.0, 0.0], [-5.035, 8.721, 0.0], [0.0, 0.0, 22.0]], "atoms": ["Cr1 0.00 0.00 0.00", "C2 5.01 -2.42 -0.29", "O3 0.02 -2.95 0.73", "C4 -0.02 1.90 0.21", "C5 -0.01 0.05 1.84", "O6 5.01 -2.51 0.84", "Cu7 1.32 -0.07 -2.20", "Cu8 -0.01 -2.18 -2.10", "Cu9 5.02 -2.26 -2.12", "O -0.03 2.97 0.67", "C 0.01 -1.89 0.28", "C -1.89 -0.02 0.11", "O -3.00 -0.04 0.42", "C 1.89 0.00 0.12", "O 3.00 -0.01 0.44", "O -0.02 0.08 2.98", "Cu -0.01 2.05 -2.08", "Cu -1.34 -0.06 -2.19", "Cu 3.79 -0.04 -2.26", "Cu 2.51 0.65 -4.26", "Cu 0.00 0.65 -4.22", "Cu 1.26 -1.52 -4.25", "Cu 2.50 -2.28 -2.26", "Cu 2.53 2.14 -2.25", "Cu -2.53 -2.28 -2.26", "Cu 3.75 -4.46 -2.24", "Cu 6.29 -4.46 -2.24", "Cu 6.25 -0.04 -2.26", "Cu 3.79 -1.53 -4.23", "Cu 5.03 -3.70 -4.24", "Cu 6.28 -1.53 -4.23", "Cu 1.24 -4.41 -2.22", "Cu -1.26 -1.52 -4.24", "Cu -1.27 -4.42 -2.22", "Cu 0.00 -3.67 -4.21", "Cu 2.48 -6.58 -2.25", "Cu 6.27 -5.90 -4.23"]}, "run_times": ["the ground state of a slab in VASP, in PBEsol and then RPBE and then r²SCAN (77 atoms): 2,053 s on 16 vCPUs (AMD EPYC).", "a core hole of a slab in VASP, in PBEsol and then RPBE and then r²SCAN, 9 runs (77 atoms): 2,495 to 4,056 s each on 16 vCPUs (AMD EPYC, Intel Xeon)."]}